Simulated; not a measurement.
{"formula": "Mg23Al30", "space_group": "R-3", "property": "orbital make-up of the electronic states", "method": {"name": "r²SCAN, with Löwdin's projections of the states", "program": "our DFT code", "known_error": "In our tests on 61 crystals, our DFT code and VASP agreed within 0.05 eV on a centre and 1 point on a share nine times in ten, but another choice of orbitals often changes a share by 10 to 60% of itself, and typically moves a centre by 0.1 eV, or by 0.3 for an early metal's d and 0.7 for a metal's p."}, "notes": ["Our DFT code projects the states on free atoms' orbitals, made orthogonal by Löwdin's method, and our own script averages over energy, so counts and shares are approximate.", "A shell's centre is the mean energy of the middle 80% of its filled states, over all its element's atoms, and its marks are the means around their 10% and 90% points. Its count includes its share of the bonds, so a formally empty shell has one too.", "Energies are from the Fermi level, and states are counted down to −17 eV. A shell may have gaps between its marks, so its centre is a mean and needn't be a level. Weight in a distant band can pull a mark far out, and the centre too.", "Densities of states are of both spins, and are converged to about 5%, except beside narrow peaks and in dips. Those at the Fermi level are averaged over about 0.1 eV, so beside a steep edge they take in its tail."], "caution": "Some of these results are doubtful; see the notes after them.", "values": {"filled_shells": {"Al 3p": {"electrons_per_atom": 2.7, "centre_eV": -3.59, "lower_mark_eV": -7.3, "upper_mark_eV": -0.8}}, "states_at_the_fermi_level_per_eV_per_atom": 0.39, "mean_states_per_eV_per_atom_in_ranges_from_the_fermi_level": {"−1.5 to 0 eV": 0.34, "−0.3 to 0 eV": 0.39, "0 to 0.3 eV": 0.38, "0 to 1.5 eV": 0.41}, "shares_at_the_fermi_level_percent": {"Al 3p": 48, "the rest": 52}, "states_at_the_fermi_level_per_eV_per_atom_of_its_element": {"Al 3p": 0.33}}, "structure": {"cell": {"a": 12.675, "c": 21.542}, "sites": [["Mg", "3a", 0, 0, 0], ["Mg", "6c", 0, 0, 0.1639], ["Mg", "6c", 0, 0, 0.4231], ["Mg", "18f", 0.0294, 0.2609, 0.8183], ["Mg", "18f", 0.0438, 0.2628, 0.3753], ["Mg", "18f", 0.0647, 0.5078, 0.6268], ["Al", "18f", 0.0171, 0.1324, 0.7014], ["Al", "18f", 0.0328, 0.2199, 0.2287], ["Al", "18f", 0.0364, 0.2655, 0.6041], ["Al", "18f", 0.0722, 0.221, 0.0961], ["Al", "18f", 0.0889, 0.8519, 0.5016]], "relaxed_in": "r²SCAN", "starting_structure": "a calculated one from the Materials Project"}, "ground_state": {"method": "r²SCAN", "program": "our DFT code", "energy_above_hull_meV_per_atom": 1, "magnetic_order": "none"}, "notes_on_the_results": {"notes": ["Within 1.5 eV of the Fermi level the density of states, per eV and atom and averaged over about 0.1 eV, is highest (0.44) at +1.40 eV. Within 1.5 eV of the Fermi level it is lowest (0.27) at −1.30 eV.", "The rest of the states lies in shells that aren't named, such as most elements' outer s, or in no orbital, as between the atoms. At the Fermi level it is so large that the named shells are a poor description. Most metals' empty p shells aren't projected on, so their neighbours' counts and shares take in part of that weight."]}, "run_times": {"this_property": ["Our DFT code, r²SCAN single point with density of states (53 atoms, 4×4×4 k-mesh, 7×7×7 k-mesh for the density of states): 2.4 min on 16 vCPUs (AMD EPYC)."]}}